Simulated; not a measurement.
{"formula": "CaMn(CO3)2", "space_group": "R-3", "property": "surface energy and band edges", "of": {"face": "(0 0 0 1)", "termination": "half a plane of Ca, with CO3 at 1.42 Å beneath it as cut"}, "method": {"name": "r²SCAN+U (U = 1.7 eV on Mn) on a slab, with HSE06 for the band edges that are marked so", "program": "dft", "known_error": "Magnets with a gap are untested, and on ten faces of other crystals ionisation energies were on average 0.8 eV too low in r²SCAN and 0.4 eV off in HSE06, and up to 1.7 and 1.1 too low. No slab in those tests had a U."}, "notes": ["The slab was started in the crystal's magnetic order, and no other was tried at the face.", "The band edges are the crystal's own, and leave out the face's states in the gap.", "The moments are sizes, for each element's outermost atoms, however deep those lie. Each is within a sphere whose radius is about 0.4 of its atom's shortest bond, so a change in that bond at the face changes the value by that alone.", "The cut leaves half of one plane on each side, and a face that ends in a whole plane can have very different values.", "The cut breaks 14.5 Ca–O (2.37 Å) bonds per nm², for the two new faces together.", "With a U, the d or f electrons at a face may have several states, and no other was sought.", "The slab is bare and stoichiometric. A learned potential (PET-OMat) chose its cut and starting positions, from which r²SCAN+U relaxed it, with its middle held. A reconstruction may have been missed.", "The remaining notes are on the crystal's structure and ground state.", "In our tests on oxides of divalent Mn or Ni, the gap in r²SCAN with a U was mostly too narrow, by up to 1.8 eV.", "r²SCAN+U can choose the wrong magnetic order, or give one to a crystal that really has none."], "caution": "Some of these results are doubtful; see the notes after them.", "values": {"surface_energy_J_per_m2": 0.83, "ionisation_energy_eV": 5.07, "electron_affinity_eV": 0.6, "ionisation_energy_hse06_eV": 5.83, "electron_affinity_hse06_eV": 0.25, "gap_at_face_eV": 3.82, "filled_surface_states_above_valence_top_eV": 0.43, "empty_surface_states_below_conduction_bottom_eV": 0.21, "tensile_surface_stress_averaged_over_directions_N_per_m": 0.2, "outer_atoms_move_out_from_slab_middle_A": {"Ca": -0.33}, "moment_within_spheres_of_topmost_atoms_μB": {"Mn": 4.2}, "their_moment_within_spheres_in_the_crystal_μB": {"Mn": 4.3}}, "structure": {"cell": {"a": 4.891, "c": 16.289}, "sites": [["Ca", "3a", 0, 0, 0], ["Mn", "3b", 0, 0, 0.5], ["C", "6c", 0, 0, 0.2454], ["O", "18f", 0.0195, 0.2722, 0.2462]], "relaxed_in": "r²SCAN+U (U = 1.7 eV on Mn)", "starting_structure": "a calculated one from the Open Quantum Materials Database", "slab": {"atoms": 60, "thickness_A": 16.3, "surface_cell": {"a": 4.89, "b": 8.47, "gamma": 90.0}}}, "ground_state": {"method": "r²SCAN+U", "program": "dft", "energy_above_hull_meV_per_atom": 0, "magnetic_order": "antiferromagnetic"}, "notes_on_the_results": {"notes": ["Relaxing moves O atoms by up to 1.8 Å, so the values are of a face that has rearranged, and may no longer end as it was cut.", "The lowest of the face's empty states lies only 0.81 eV under the vacuum level, and so may reach well outside the face.", "Another cut of this face gives 0.88 J/m²."]}, "run_times": {"this_property": ["The learned potential PET-OMat, first guess at the structure, which DFT may not use (20 atoms): 10 s on 4 vCPUs (AMD EPYC).", "The learned potential PET-OMat, screening and relaxations of candidate slabs, 4 runs: from 1.7 min (at most 96 atoms, 1 face) to 12 min (at most 200 atoms, 5 faces) on 16 vCPUs, summing to 25 min.", "r²SCAN+U relaxation in a fixed cell, 7 runs (spin-polarised, cell with vacuum): from 51 s (40 atoms, 8 k-points, 6 steps) to 1.9 min (120 atoms, 4 k-points, 5 steps) on 16 vCPUs (AMD EPYC), summing to 9.6 min.", "r²SCAN+U relaxation in a fixed cell (60 atoms, 6 k-points, spin-polarised, cell with vacuum, 6 steps): 6 s on one H100 GPU.", "r²SCAN+U single point, 13 runs (spin-polarised): from 8 s (20 atoms, 81 k-points) to 2.1 min (60 atoms, 15 k-points, cell with vacuum) on 16 vCPUs, summing to 9.6 min.", "r²SCAN+U single point, 2 runs (spin-polarised): 19 s (20 atoms, 84 k-points) and 2.2 min (60 atoms, 12 k-points, cell with vacuum) on 4 vCPUs (Intel Xeon).", "r²SCAN+U single point with band energies, 5 runs (spin-polarised): from 7 s (20 atoms, 40 k-points, bands at 1 k-point) to 3.3 min (120 atoms, 9 k-points, bands at 14 k-points, cell with vacuum) on 16 vCPUs (AMD EPYC), summing to 11 min.", "r²SCAN+U single point with band energies (20 atoms, 24 k-points, bands at 1 k-point, spin-polarised): 9 s on 4 vCPUs (AMD EPYC).", "HSE06 single point with band energies (20 atoms, 24 k-points, bands at 4 k-points, spin-polarised): 25 s on 16 vCPUs (AMD EPYC 9R45).", "HSE06 single point (80 atoms, 4 k-points, spin-polarised, cell with vacuum): 68 min on 32 vCPUs (AMD EPYC).", "HSE06 single point, 3 runs (spin-polarised, cell with vacuum): from 14 min (40 atoms, 6 k-points) to 40 min (60 atoms, 4 k-points) on 16 vCPUs, summing to 74 min.", "Together these used 71 vCPU-hours and 6 s of an H100.", "These runs were for 4 cuts of its faces together."]}}